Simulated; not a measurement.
{"formula": "CaMgTaN3", "space_group": "P2_1/m", "property": "relaxed structure and formation energy", "method": {"name": "r²SCAN", "program": "dft", "known_error": "On compounds other than oxides and halides in our tests, it missed measured formation enthalpies by 0.06 eV per atom and volumes by 1.6% on average. Its competing phases and elements may have used any of our builds. Put on one zero, their energies agreed within 0.13 meV per atom in nine of ten, but about one magnetic run in fifty ended in another state."}, "notes": ["A learned potential took the relaxation's first steps, and DFT finished it. No distortion of lower symmetry was looked for, except any that an order of spins or orbitals brings, so the crystal may be unstable against one.", "The values with spin–orbit coupling rest on a further run, with no atom moved. All the others leave it out.", "The hull is built from a list of measured and predicted phases of these elements, in the same method. Most of those were relaxed by a learned potential and then loosely by DFT, which in a few left the potential's cell as it was.", "In our tests the cohesive energies of 22 transition metals missed by 0.4 eV per atom on average, and a compound carries its elements' errors in proportion.", "A label such as N1 counts that element's sites, in the structure's order.", "The formation energy is relative to fcc Ca, hcp Mg, bcc Ta and N₂ molecules.", "Our list of phases has no other structure of this formula, so none was compared.", "The gap in r²SCAN is typically 20 to 30% too narrow, by our tests."], "values": {"formation_energy_eV_per_atom": -1.34, "energy_above_hull_meV_per_atom": 62, "cohesive_energy_eV_per_atom": 5.69, "band_gap_eV": 1.3, "gap_is_direct": false, "least_direct_gap_eV": 1.41, "density_g_per_cm3": 6.7, "volume_Å3_per_atom": 11.87, "magnetic_order": "none", "formation_energy_with_spin_orbit_eV_per_atom": -1.337, "band_gap_with_spin_orbit_eV": 1.31, "least_direct_gap_with_spin_orbit_eV": 1.4, "dimensions_of_bonding": 3, "is_polar": false, "nearest_neighbours_Å": {"Ta–N": 1.95, "Mg–N": 2.16, "Ca–N": 2.34}, "neighbours": {"Ca": "6 N at 2.34 to 2.50 Å [CaN₆ octahedron, angles 77 to 101°]", "Mg": "6 N (5 at 2.16 to 2.29 and 1 at 2.72 Å) [MgN₆ octahedron, uneven bonds, angles 85 to 93°]", "Ta": "6 N (5 at 1.95 to 2.14 and 1 at 2.43 Å), 3 Mg (2 at 3.02 and 1 at 3.12 Å), 4 Ta (2 at 3.14 and 2 at 3.48 Å) and 5 Ca (2 at 3.25, 1 at 3.30 and 2 at 3.37 Å) [TaN₆ octahedron, uneven bonds, angles 81 to 96°]", "N1": "1 Ta at 1.95 Å, 3 Mg (2 at 2.16 and 1 at 2.72 Å) and 2 Ca at 2.36 Å", "N2": "2 Ta at 2.14 Å, 3 Mg (1 at 2.26 and 2 at 2.29 Å) and 1 Ca at 2.34 Å", "N3": "3 Ta (2 at 2.12 and 1 at 2.43 Å, the nearest two 95° apart) and 3 Ca (2 at 2.45 and 1 at 2.50 Å)"}, "shortest_distances_of_other_pairs_Å": {"Ca–Ca": 3.14, "Mg–Mg": 3.14, "Ca–Mg": 3.21}, "lowest_mixture_of_other_formulas": [{"formula": "Ca2TaN3", "space_group": "Cmc2_1", "share_of_atoms": 0.5, "formation_energy_eV_per_atom": -1.48, "structure_is_by_analogy": true}, {"formula": "Mg2TaN3", "space_group": "C2/m", "share_of_atoms": 0.5, "formation_energy_eV_per_atom": -1.323, "structure_is_by_analogy": true}], "energy_above_that_mixture_meV_per_atom": 62}, "structure": {"cell": {"a": 5.828, "b": 3.136, "c": 7.793, "beta": 91.17}, "sites": [["Ca", "2e", 0.0858, 0.25, 0.3279], ["Mg", "2e", 0.7343, 0.25, 0.0033], ["Ta", "2e", 0.4025, 0.25, 0.6839], ["N", "2e", 0.1356, 0.25, 0.8301], ["N", "2e", 0.4275, 0.25, 0.1758], ["N", "2e", 0.7126, 0.25, 0.4797]], "relaxed_in": "r²SCAN", "before_relaxation": {"source": "a calculated one from the Alexandria database", "space_group": "P2_1/m", "cell": {"a": 5.879, "b": 3.155, "c": 7.853, "beta": 91.56}, "sites": [["Ca", "2e", 0.0864, 0.25, 0.3273], ["Mg", "2e", 0.7322, 0.25, 0.0038], ["Ta", "2e", 0.402, 0.25, 0.6835], ["N", "2e", 0.1366, 0.25, 0.8296], ["N", "2e", 0.4263, 0.25, 0.1758], ["N", "2e", 0.7132, 0.25, 0.4795]]}}, "notes_on_the_results": {"notes": ["Through its 6 N, Ca shares edges with 4 Ca, 3 Mg and 5 Ta, and corners with 3 Mg and 3 Ta. Through its 6 N, Mg shares edges with 3 Ca, 6 Mg and 3 Ta, and corners with 3 Ca and 3 Ta. Through its 6 N, Ta shares edges with 5 Ca, 3 Mg and 4 Ta, and corners with 3 Ca and 3 Mg.", "No moments survive from a start with parallel spins.", "The band gap is indirect, from a point near k = (0, 0.11, 0) to Γ. At their nearest, the two edges' k-points lie 0.22 Å⁻¹ apart. The least direct gap lies at Γ. Here k is in the reciprocal axes of the conventional cell."]}, "run_times": {"relaxation_and_ground_state": ["The learned potential PET-MAD, first guess at the structure, which DFT may not use (12 atoms): 16 s on 4 vCPUs (AMD EPYC).", "r²SCAN single point, 3 runs (12 atoms): from 7 s (60 k-points, spin-polarised) to 13 s (270 k-points) on 4 vCPUs (AMD EPYC), summing to 28 s.", "r²SCAN relaxation (12 atoms, 60 k-points, 8 steps): 12 s on 4 vCPUs (AMD EPYC).", "r²SCAN single point with band energies (12 atoms, 60 k-points, bands at 139 k-points): 9 s on 16 vCPUs (AMD EPYC).", "r²SCAN single point with band energies, 3 runs (12 atoms, 60 k-points): from 8 s to 10 s (both of those: bands at 10 k-points) on 4 vCPUs (AMD EPYC), summing to 27 s.", "r²SCAN+SOC single point with band energies (12 atoms, 40 k-points, bands at 15 k-points): 8 s on 16 vCPUs (AMD EPYC).", "Together these used 10 vCPU-minutes."]}}